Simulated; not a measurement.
{"formula": "LaNb7O12", "space_group": "P2_1/c", "property": "electric field gradients and quadrupole couplings", "method": {"name": "r²SCAN", "program": "dft", "known_error": "In our tests on 74 crystals, 83 quadrupole couplings of various elements lay typically 10% from the measured ones, and within 25% four times in five, though small ones can be far off."}, "notes": ["The gradients are for atoms at rest. Vzz is the tensor's principal value of largest size. A coupling is the size of eQVzz/h, for the isotope's tabulated quadrupole moment Q (Stone, IAEA, INDC(NDS)-0833, 2021). A site's number counts its element's sites in the structure's order."], "caution": "Some of these results are doubtful; see the notes after them.", "structure": {"cell": {"a": 10.797, "b": 9.226, "c": 10.341, "beta": 104.35}, "sites": [["La", "4e", 0.3335, 0.017, 0.0508], ["Nb", "4e", -0.0001, 0.1146, 0.8398], ["Nb", "4e", 0.1489, 0.6273, 0.9613], ["Nb", "4e", 0.1553, 0.1254, 0.6176], ["Nb", "4e", 0.2799, 0.1159, 0.4075], ["Nb", "4e", 0.2824, 0.6235, 0.2324], ["Nb", "4e", 0.4118, 0.6343, 0.0319], ["Nb", "4e", 0.419, 0.1192, 0.6846], ["O", "2a", 0, 0, 0], ["O", "2c", 0, 0, 0.5], ["O", "4e", 0.0043, 0.2323, 0.6839], ["O", "4e", 0.1363, 0.741, 0.621], ["O", "4e", 0.1388, 0.5056, 0.7839], ["O", "4e", 0.1508, 0.0089, 0.7937], ["O", "4e", 0.1508, 0.236, 0.9541], ["O", "4e", 0.2809, 0.7291, 0.4208], ["O", "4e", 0.2912, 0.2313, 0.2206], ["O", "4e", 0.4139, 0.7304, 0.6873], ["O", "4e", 0.4238, 0.2491, 0.0186], ["O", "4e", 0.4292, 0.502, 0.3562], ["O", "4e", 0.4309, 0.5007, 0.8621]], "relaxed_in": "r²SCAN", "starting_structure": "a calculated one from the Materials Project"}, "values": {"sites": {"La": {"Vzz_1e21_V_per_m2": -9.52, "asymmetry": 0.15, "isotope": "139La", "quadrupole_coupling_size_MHz": 47.4, "highest_NQR_line_MHz": 10.1}, "Nb1": {"Vzz_1e21_V_per_m2": -11.7, "asymmetry": 0.75, "Vzz_axis": "towards a neighbouring O", "isotope": "93Nb", "quadrupole_coupling_size_MHz": 90.8, "highest_NQR_line_MHz": 14.4}, "Nb2": {"Vzz_1e21_V_per_m2": -10.2, "asymmetry": 0.21, "Vzz_axis": "towards a neighbouring O", "isotope": "93Nb", "quadrupole_coupling_size_MHz": 79.1, "highest_NQR_line_MHz": 13.1}, "Nb3": {"Vzz_1e21_V_per_m2": -11.4, "asymmetry": 0.32, "Vzz_axis": "towards a neighbouring O", "isotope": "93Nb", "quadrupole_coupling_size_MHz": 88.5, "highest_NQR_line_MHz": 14.6}, "Nb4": {"Vzz_1e21_V_per_m2": -8.38, "asymmetry": 0.43, "Vzz_axis": "towards a neighbouring O", "isotope": "93Nb", "quadrupole_coupling_size_MHz": 64.9, "highest_NQR_line_MHz": 10.6}, "Nb5": {"Vzz_1e21_V_per_m2": -10.9, "asymmetry": 0.12, "Vzz_axis": "towards a neighbouring O", "isotope": "93Nb", "quadrupole_coupling_size_MHz": 84.6, "highest_NQR_line_MHz": 14.1}, "Nb6": {"Vzz_1e21_V_per_m2": -7.93, "asymmetry": 0.9, "Vzz_axis": "towards a neighbouring O", "isotope": "93Nb", "quadrupole_coupling_size_MHz": 61.4, "highest_NQR_line_MHz": 9.53}, "Nb7": {"Vzz_1e21_V_per_m2": -7.79, "asymmetry": 0.33, "Vzz_axis": "towards a neighbouring O", "isotope": "93Nb", "quadrupole_coupling_size_MHz": 60.3, "highest_NQR_line_MHz": 9.96}, "O1": {"Vzz_1e21_V_per_m2": 1.72, "asymmetry": 0.29, "isotope": "17O", "quadrupole_coupling_size_MHz": 1.06, "highest_NQR_line_MHz": 0.314}, "O2": {"Vzz_1e21_V_per_m2": -2.24, "asymmetry": 0.64, "isotope": "17O", "quadrupole_coupling_size_MHz": 1.38, "highest_NQR_line_MHz": 0.388}, "O3": {"Vzz_1e21_V_per_m2": -3.54, "asymmetry": 0.12, "isotope": "17O", "quadrupole_coupling_size_MHz": 2.19, "highest_NQR_line_MHz": 0.655}, "O4": {"Vzz_1e21_V_per_m2": -1.46, "asymmetry": 0.91, "isotope": "17O", "quadrupole_coupling_size_MHz": 0.905, "highest_NQR_line_MHz": 0.243}, "O5": {"Vzz_1e21_V_per_m2": -1.02, "asymmetry": 0.36, "isotope": "17O", "quadrupole_coupling_size_MHz": 0.631, "highest_NQR_line_MHz": 0.185}, "O6": {"Vzz_1e21_V_per_m2": -1.86, "asymmetry": 0.21, "isotope": "17O", "quadrupole_coupling_size_MHz": 1.15, "highest_NQR_line_MHz": 0.342}, "O7": {"Vzz_1e21_V_per_m2": 1.54, "asymmetry": 0.9, "isotope": "17O", "quadrupole_coupling_size_MHz": 0.956, "highest_NQR_line_MHz": 0.257}, "O8": {"Vzz_1e21_V_per_m2": -1.33, "asymmetry": 0.46, "isotope": "17O", "quadrupole_coupling_size_MHz": 0.821, "highest_NQR_line_MHz": 0.237}, "O9": {"Vzz_1e21_V_per_m2": 1.65, "asymmetry": 0.71, "isotope": "17O", "quadrupole_coupling_size_MHz": 1.02, "highest_NQR_line_MHz": 0.284}, "O10": {"Vzz_1e21_V_per_m2": -1.13, "asymmetry": 0.54, "isotope": "17O", "quadrupole_coupling_size_MHz": 0.701, "highest_NQR_line_MHz": 0.2}, "O11": {"Vzz_1e21_V_per_m2": 2.42, "asymmetry": 0.73, "isotope": "17O", "quadrupole_coupling_size_MHz": 1.5, "highest_NQR_line_MHz": 0.415}, "O12": {"Vzz_1e21_V_per_m2": -1.89, "asymmetry": 0.9, "isotope": "17O", "quadrupole_coupling_size_MHz": 1.17, "highest_NQR_line_MHz": 0.315}, "O13": {"Vzz_1e21_V_per_m2": 0.94, "asymmetry": 0.27, "isotope": "17O", "quadrupole_coupling_size_MHz": 0.584, "highest_NQR_line_MHz": 0.173}}}, "ground_state": {"method": "r²SCAN", "program": "dft", "energy_above_hull_meV_per_atom": 0, "magnetic_order": "none"}, "notes_on_the_results": {"notes": ["By Löwdin's projections, Nb1's d orbitals hold 3.04 electrons, and dxy + dx²−y² − (dxz + dyz)/2 − dz² is −0.12, with z along the axis of Vzz; Nb3's d orbitals hold 3.64 electrons, and dxy + dx²−y² − (dxz + dyz)/2 − dz² is −0.64, with z along the axis of Vzz; Nb5's d orbitals hold 3.63 electrons, and dxy + dx²−y² − (dxz + dyz)/2 − dz² is −0.62, with z along the axis of Vzz. These counts move charge from anions to cations, so they compare only between sites with like neighbours, and to about 0.03 electron. A positive imbalance makes Vzz more positive, but uneven p orbitals, which aren't counted, often outweigh it.", "Where the asymmetry is near 1, Vzz's sign and axis say little.", "The remaining notes are on the crystal's structure and ground state.", "At its size, the gap in r²SCAN is typically 20 to 40% too narrow, by our tests, and can be under half the real one."]}, "run_times": {"this_property": ["r²SCAN single point with electric field gradients (80 atoms, 36 k-points): 53 s on 16 vCPUs (AMD EPYC).", "r²SCAN single point (80 atoms, 36 k-points): 85 s on 16 vCPUs (AMD EPYC).", "Together these used 37 vCPU-minutes."]}}